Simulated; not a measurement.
{"formula": "La3GaSe2", "space_group": "Immm", "property": "band gap", "method": {"name": "HSE06, without phonons or spin–orbit coupling", "program": "dft", "known_error": "In our tests HSE06 closed several narrow gaps, of up to 0.3 eV, and an optical one of 0.75 eV. A zero can also be false where the real crystal has a lower symmetry."}, "notes": ["The calculation keeps the crystal's symmetry, so it could miss a gap that needs orbitals or charges to order, or atoms to pair."], "values": {"band_gap_eV": 0.0}, "structure": {"cell": {"a": 4.273, "b": 6.144, "c": 13.334}, "sites": [["La", "2a", 0, 0, 0], ["La", "4i", 0, 0, 0.3321], ["Ga", "2d", 0.5, 0, 0.5], ["Se", "4j", 0.5, 0, 0.1669]], "relaxed_in": "r²SCAN+rVV10", "starting_structure": "a calculated one from the Alexandria database"}, "ground_state": {"method": "r²SCAN+rVV10", "program": "dft", "energy_above_hull_meV_per_atom": 33, "band_gap_eV": 0.0, "magnetic_order": "none"}, "run_times": {"this_property": ["HSE06 single point with band energies (6 atoms, 135 k-points, bands at 8 k-points): 3.1 min on 16 vCPUs (AMD EPYC)."]}}